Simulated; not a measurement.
{"formula": "Sr13Rh2", "space_group": "P-1", "property": "surface energy and work function", "of": {"face": "(1 1 1)", "termination": "Sr, with Sr at 0.49 Å, Sr at 0.91 Å, Sr at 1.37 Å, Sr at 1.77 Å, Sr at 2.25 Å and Rh at 2.47 Å beneath it as cut"}, "method": {"name": "r²SCAN on a slab", "program": "dft", "known_error": "In our r²SCAN tests on four faces of Fe and Ni, work functions were 0.25 to 1.0 eV too low, and Fe's mean surface energy matched measurement; other magnets' are untested."}, "notes": ["The slab was started in the crystal's magnetic order, and no other was tried at the face.", "The surface stress is rough: in our test on one face of a metal, it went from 0.8 to 1.9 N/m with the mesh and the thickness.", "The cut breaks 8.3 Sr–Sr (4.30 to 4.38 Å) bonds per nm², for the two new faces together.", "The slab is bare and stoichiometric. A learned potential (PET-OMat) chose its cut and starting positions, from which r²SCAN relaxed it. A reconstruction may have been missed, and no other thickness was tried."], "caution": "Some of these results are doubtful; see the notes after them.", "structure": {"cell": {"a": 7.461, "b": 9.618, "c": 11.368, "alpha": 64.95, "beta": 83.49, "gamma": 82.55}, "sites": [["Sr", "1a", 0, 0, 0], ["Sr", "2i", 0.0839, 0.8537, 0.6963], ["Sr", "2i", 0.1386, 0.7015, 0.3805], ["Sr", "2i", 0.2325, 0.5334, 0.0804], ["Sr", "2i", 0.3028, 0.3758, 0.7681], ["Sr", "2i", 0.3763, 0.2281, 0.4715], ["Sr", "2i", 0.4748, 0.0698, 0.1581], ["Rh", "2i", 0.1921, 0.1146, 0.7326]], "relaxed_in": "r²SCAN", "starting_structure": "a calculated one from the Open Quantum Materials Database", "slab": {"atoms": 30, "thickness_A": 12.1, "surface_cell": {"a": 11.36, "b": 11.38, "gamma": 68.9}}}, "values": {"surface_energy_J_per_m2": 0.36, "work_function_eV": 2.46, "tensile_surface_stress_averaged_over_directions_N_per_m": 0.1, "outer_atoms_move_out_from_slab_middle_A": {"Sr": -0.13}}, "ground_state": {"method": "r²SCAN", "program": "dft", "energy_above_hull_meV_per_atom": 6, "magnetic_order": "ferromagnetic", "kind_of_order_is_decided_in_this_method": false}, "notes_on_the_results": {"notes": ["The atoms of so soft a crystal can stay where the learned potential left them, with forces under the limit, so the outer atoms' moves are unsure.", "The remaining notes are on the crystal's structure and ground state.", "The magnetic order is undecided, since a rougher run with opposed spins, which are slight within the atomic spheres, ended near or below parallel spins and wasn't followed up. DFT often gives a metal weak moments that the real one lacks, so this one's may not be real."]}, "run_times": {"this_property": ["The learned potential PET-OMat, first guess at the structure, which DFT may not use (15 atoms): 9 s on 4 vCPUs (AMD EPYC).", "The learned potential PET-OMat, screening and relaxations of candidate slabs, 4 runs (at most 96 atoms): from 43 s (1 face) to 3.0 min (20 faces) on 16 vCPUs, summing to 5.3 min.", "r²SCAN relaxation in a fixed cell, 5 runs (spin-polarised, cell with vacuum): from 9.5 min (30 atoms, 16 k-points, 4 steps) to 35 min (60 atoms, 9 k-points, 4 steps) on 16 vCPUs, summing to 1.9 h.", "r²SCAN relaxation in a fixed cell (60 atoms, 8 k-points, spin-polarised, cell with vacuum, 4 steps): 22 min on 32 vCPUs (Intel Xeon).", "r²SCAN single point, 8 runs (spin-polarised): from 11 min (15 atoms, 396 k-points) to 46 min (60 atoms, 16 k-points, cell with vacuum) on 16 vCPUs, summing to 3.0 h.", "Together these used 91 vCPU-hours.", "These runs were for 5 cuts of its faces together."]}}